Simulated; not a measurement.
{"formula": "GaN", "space_group": "P6_3mc", "property": "the electronic and static permittivities, Born charges and optical vibrations at Γ", "method": {"name": "the dielectric response, starting from the crystal as relaxed in r²SCAN+D4", "program": "our DFT code", "run_in": "r²SCAN+D4", "as_run": ["Our DFT code calculated the response to a field by perturbation theory in r²SCAN, and the vibrations at Γ from displacements in r²SCAN+D4, for the relaxed crystal."], "by_quantity": ["birefringence: r²SCAN, of the electrons alone, at long wavelengths; in size", "electronic permittivity: r²SCAN", "refractive index: r²SCAN, of the electrons alone, at long wavelengths"], "in_general": "Perturbation theory gives the electronic permittivity and, except in most magnets, the Born charges. Where it can't take the ground state's functional, another stands in. Harmonic vibrations give the ions' part. Against measurements, r²SCAN's electronic permittivity was typically 5% off (HSE06's 2%), at worst 31% high or 66% low, and the top frequency 3%. Across 120 crystals, r²SCAN's static permittivity was typically 4% off below 20, and 21% above. Our DFT code gives the electrons' response and force constants. A repeat uses VASP. Our own scripts take slopes where runs give only forces or Berry phases, impose symmetry and sum rules, find the modes, and apply Gonze and Lee's formulas."}, "notes": ["Our DFT code calculated the response to a field by perturbation theory in r²SCAN, and the vibrations at Γ from displacements in r²SCAN+D4, for the relaxed crystal."], "values": {"electronic_permittivity": "5.38 (in r²SCAN)", "static_permittivity": 9.8, "refractive_index": "2.319 (in r²SCAN)", "birefringence": "0.034 (in r²SCAN)", "lowest_optical_vibration_at_Γ_in_cm⁻¹": 143, "highest_vibration_at_Γ_without_the_longitudinal_shift_in_cm⁻¹": 706, "highest_vibration_at_Γ_with_the_longitudinal_shift_in_cm⁻¹": 747}, "structure": {"cell": {"a": 3.173, "c": 5.166}, "sites": [["Ga", "2b", "1/3", "2/3", 0], ["N", "2b", "1/3", "2/3", 0.3768]], "relaxed_in": "r²SCAN+D4", "starting_structure": "a calculated one from the Materials Project"}, "notes_on_the_results": {"notes": ["Electronic permittivity ε∞, with the ions held: 5.33 in the plane of a and b and 5.49 along c, with a mean of 5.38. Well below the gap and above the vibrations, the mean gives a refractive index of 2.319, and the birefringence is 0.034, with the higher index for a field along c.", "Born charges in e, as means over directions: Ga +2.67, N −2.67. For a shift and a field along c they are +2.76 and −2.76.", "Static permittivity, with the ions free and the cell held: 9.43 in the plane of a and b and 10.4 along c, with a mean of 9.75. Of the 4.37 that the ions add to the mean, 2.73 comes from the vibration at 562 cm⁻¹ (kinetic energy 83% N and 17% Ga) and 1.64 from that at 538 cm⁻¹ (83% N and 17% Ga). The polar vibrations' mean frequency, weighted by what each adds and taken over inverse squares, is 553 cm⁻¹.", "Optical vibrations at Γ, without the longitudinal shift, in cm⁻¹: 143 (×2), 339, 538*, 562* (×2), 572 (×2), 706. Those marked * are infrared-active. The lowest one's kinetic energy is 88% Ga and 12% N, and the highest one's 100% N. With the field that a long polar wave brings, the highest frequency in any direction is 747 cm⁻¹, and that vibration's kinetic energy is 83% N and 17% Ga."]}, "run_times": {"this_calculation": ["Our DFT code, r²SCAN+D4 finite-difference Γ-point phonons with their ground state (4 atoms, 486 k-points): 18 s on 4 vCPUs (Intel Xeon).", "Our DFT code, r²SCAN DFPT permittivity and Born charges with their ground state (4 atoms, 486 k-points, 600-point k-mesh for the field's response in a reduced basis): 51 s on 4 vCPUs (Intel Xeon).", "Together these used 4.6 vCPU-minutes."]}}